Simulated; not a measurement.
{"formula": "Y5Ge2Sb", "space_group": "I4/mcm", "property": "a calculation that gave no result", "of": {"calculation": "magnetocrystalline anisotropy", "settings": {"functional": "r2SCAN", "self-consistent": false}}, "method": {"name": "magnetocrystalline anisotropy, for the crystal as relaxed in r²SCAN", "program": "dft"}, "notes": ["The remaining notes are on the crystal's structure and ground state.", "r²SCAN can give a metal moments that are too large, or that the real one lacks, and can choose the wrong order."], "structure": {"cell": {"a": 7.865, "c": 13.567}, "sites": [["Y", "4c", 0, 0, 0], ["Y", "16l", 0.1562, 0.6562, 0.1413], ["Ge", "8h", 0.3506, 0.8506, 0], ["Sb", "4a", 0, 0, 0.25]], "relaxed_in": "r²SCAN", "starting_structure": "a calculated one from the Alexandria database"}, "ground_state": {"method": "r²SCAN", "program": "dft", "energy_above_hull_meV_per_atom": 45, "magnetic_order": "ferromagnetic"}, "notes_on_the_results": {"notes": ["The anisotropy is not settled, since the spins' response to spin–orbit coupling could not be solved."]}, "run_times": {"this_calculation": ["r²SCAN single point with force-theorem magnetic anisotropy, stopped by an error (16 atoms, 5×5×5 k-mesh, spin-polarised): 54 s on 16 vCPUs (AMD EPYC)."]}}